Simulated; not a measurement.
{"series": "Ions by the loss of CO from FeIₙ(CO)4, in the gas", "what_changes": "the number of I ligands, n", "about": "These values are gathered from the members' own records, and the series may have further members that aren't given here. A pair of members is compared in the methods that have both. The methods disagree on it if two put it in opposite orders, each by more than any stated margin, and it's otherwise too close to tell if one is within that margin. Signs are counted likewise. A percentage is null where the mean size is within the margin. Agreement between methods doesn't show that they're right.", "quantities": [{"quantity": "the threshold at 0 K of dissociative ionisation, in eV", "methods_and_checks": ["A threshold is the least energy that an electron has to bring for the parts at rest, with no barrier or resonance calculated, and a negative one means that the step gives out energy. Single points in PySCF, in a triple-zeta basis with diffuse functions (quadruple zeta for CCSD(T)), on ωB97X-D3(BJ) structures, with a shared spin–orbit shift and, unless the value is vertical, zero-point energy. A member may never have been made. Each ion has the lowest form that any start reached. Other isomers weren't searched for, and may lie lower. The check that follows covers only the members that are marked as within it. On 16 measured thresholds of dissociative ionisation (of halomethanes, three hydrides and three carbonyls), ωB97M-V is off by a mean of 0.25 eV (2.1%), which passes the limit of 3% that was set beforehand, as do its trends."], "members": [{"member": "e⁻ + Fe(CO)4 → Fe(CO)3⁺ + CO + 2 e⁻", "note": "The methods disagree on the spin of Fe(CO)4: the singlet is lower in B2GP-PLYP-D3(BJ), by up to 1.11 eV. The relaxed Fe(CO)4 is taken as the triplet in every method. ωB97M-V is 0.87 eV from CCSD(T) for this value, so the main value is unsure. Its own record has more doubts.", "ωB97M-V": 7.89, "PBE0-D3(BJ)": 8.49, "r²SCAN-D4": 9.51, "B2GP-PLYP-D3(BJ)": 8.96, "CCSD(T)": 8.76}, {"member": "e⁻ + FeI(CO)4 → FeI(CO)3⁺ + CO + 2 e⁻", "note": "The methods disagree on the spin of FeI(CO)3⁺: the triplet is lower in r²SCAN-D4, by up to 0.08 eV. The relaxed FeI(CO)3⁺ is taken as the quintet in every method. ωB97M-V lies 0.50 eV outside the other functionals' range for this value, so the main value is unsure. In smaller compounds of transition metals where it did so, CCSD(T) usually lay towards the others.", "ωB97M-V": 8.48, "PBE0-D3(BJ)": 8.99, "r²SCAN-D4": 9.96, "B2GP-PLYP-D3(BJ)": 9.91}, {"member": "e⁻ + FeI2(CO)4 → FeI2(CO)3⁺ (rearranged) + CO + 2 e⁻", "note": "FeI2(CO)3⁺ has 1 new I–I contact at a bonding distance (3.04 Å). So this value isn't comparable with an intact ion's. The methods disagree on the spin of FeI2(CO)3⁺: the quartet is lower in ωB97M-V, by up to 0.06 eV. The relaxed FeI2(CO)3⁺ is taken as the doublet in every method. The sextet of FeI2(CO)3⁺ lies too close to its doublet to be sure of its spin. Its own record has more doubts.", "ωB97M-V": 9.7, "PBE0-D3(BJ)": 9.77, "r²SCAN-D4": 10.24, "B2GP-PLYP-D3(BJ)": 10.22}], "agreement": {"margin": 0.05, "all methods": {"on_each_member's_sign": {"agree": 3, "disagree": 0}, "on_each_pair's_order": {"agree": 3, "disagree": 0}}, "PBE0-D3(BJ) against ωB97M-V": {"on_each_member's_sign": {"agree": 3, "disagree": 0}, "on_each_pair's_order": {"agree": 3, "disagree": 0}, "mean_difference": 0.393, "mean_absolute_difference_as_percent_of_the_mean_size": 4.5, "mean_absolute_difference_in_changes_between_members_as_percent_of_their_mean_size": 29.3}, "r²SCAN-D4 against ωB97M-V": {"on_each_member's_sign": {"agree": 3, "disagree": 0}, "on_each_pair's_order": {"agree": 3, "disagree": 0}, "mean_difference": 1.21, "mean_absolute_difference_as_percent_of_the_mean_size": 14.0, "mean_absolute_difference_in_changes_between_members_as_percent_of_their_mean_size": 59.7}, "B2GP-PLYP-D3(BJ) against ωB97M-V": {"on_each_member's_sign": {"agree": 3, "disagree": 0}, "on_each_pair's_order": {"agree": 3, "disagree": 0}, "mean_difference": 1.01, "mean_absolute_difference_as_percent_of_the_mean_size": 11.6, "mean_absolute_difference_in_changes_between_members_as_percent_of_their_mean_size": 50.3}}}, {"quantity": "the threshold at 0 K of dissociative attachment, with the electron on what remains, in eV", "methods_and_checks": ["A threshold is the least energy that an electron has to bring for the parts at rest, with no barrier or resonance calculated, and a negative one means that the step gives out energy. Single points in PySCF, in a triple-zeta basis with diffuse functions (quadruple zeta for CCSD(T)), on ωB97X-D3(BJ) structures, with a shared spin–orbit shift and, unless the value is vertical, zero-point energy. A member may never have been made. Each ion has the lowest form that any start reached. Other isomers weren't searched for, and may lie lower. Thresholds of attachment aren't checked against measurements."], "members": [{"member": "e⁻ + Fe(CO)4 → Fe(CO)3⁻ + CO", "note": "The methods disagree on the spin of Fe(CO)4: the singlet is lower in B2GP-PLYP-D3(BJ), by up to 1.11 eV. The relaxed Fe(CO)4 is taken as the triplet in every method. The methods disagree on the spin of Fe(CO)3⁻: the quartet is lower in B2GP-PLYP-D3(BJ), by up to 0.21 eV. The relaxed Fe(CO)3⁻ is taken as the doublet in every method. Its own record has more doubts.", "ωB97M-V": -0.09, "PBE0-D3(BJ)": -0.14, "r²SCAN-D4": -0.24, "B2GP-PLYP-D3(BJ)": 0.17, "CCSD(T)": -0.14}, {"member": "e⁻ + FeI(CO)4 → FeI(CO)3⁻ + CO", "note": "The methods disagree on the spin of FeI(CO)3⁻: the singlet is lower in B2GP-PLYP-D3(BJ), by up to 0.92 eV. The relaxed FeI(CO)3⁻ is taken as the triplet in every method. The double hybrid lies 0.88 eV outside the other functionals' range for this value. Either side may be wrong, as where one determinant describes a species badly. Its own record has more doubts.", "ωB97M-V": -1.64, "PBE0-D3(BJ)": -1.6, "r²SCAN-D4": -1.59, "B2GP-PLYP-D3(BJ)": -0.7}, {"member": "e⁻ + FeI2(CO)4 → FeI2(CO)3⁻ + CO", "ωB97M-V": -2.11, "PBE0-D3(BJ)": -2.18, "r²SCAN-D4": -2.19, "B2GP-PLYP-D3(BJ)": -2.59}], "agreement": {"margin": 0.05, "all methods": {"on_each_member's_sign": {"agree": 2, "disagree": 1}, "on_each_pair's_order": {"agree": 3, "disagree": 0}}, "PBE0-D3(BJ) against ωB97M-V": {"on_each_member's_sign": {"agree": 3, "disagree": 0}, "on_each_pair's_order": {"agree": 3, "disagree": 0}, "mean_difference": -0.0267, "mean_absolute_difference_as_percent_of_the_mean_size": 4.2, "mean_absolute_difference_in_changes_between_members_as_percent_of_their_mean_size": 5.4}, "r²SCAN-D4 against ωB97M-V": {"on_each_member's_sign": {"agree": 3, "disagree": 0}, "on_each_pair's_order": {"agree": 3, "disagree": 0}, "mean_difference": -0.06, "mean_absolute_difference_as_percent_of_the_mean_size": 7.3, "mean_absolute_difference_in_changes_between_members_as_percent_of_their_mean_size": 9.9}, "B2GP-PLYP-D3(BJ) against ωB97M-V": {"on_each_member's_sign": {"agree": 2, "disagree": 1}, "on_each_pair's_order": {"agree": 3, "disagree": 0}, "mean_difference": 0.24, "mean_absolute_difference_as_percent_of_the_mean_size": 43.7, "mean_absolute_difference_in_changes_between_members_as_percent_of_their_mean_size": 70.3}}}]}